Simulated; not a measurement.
{"formula": "LaS2", "space_group": "Pnma", "property": "point defect", "of": {"defect": "F on S's site", "site": ["S", "4c", 0.0995, 0.25, 0.6591]}, "method": {"name": "r²SCAN supercell at one k-point, searched from several starting structures in PBEsol, corrected for its size, and set against HSE06's band edges", "program": "VASP 6.6.1, with our DFT code for the band edges and the permittivity, and pydefect 0.10.1 for the correction"}, "notes": ["Charges from +1 to −1 were calculated, in a supercell of 96 atoms whose images lie 11.7 Å apart. There, at one mean-value k-point, away from Γ, VASP relaxed twelve defect structures with PBEsol, and then, with r²SCAN, the best at each charge that the defect held. A relaxation stops, often at its first step in the second functional, once it is predicted to gain under 4 meV more in the first or 8 meV in the second, and that gain is counted. One that runs out of steps may have up to 50 meV left. The size correction (after Kumagai and Oba) uses a static permittivity of 16.3 to 19.6 by axis. Of three sites it is on the one that is lowest at a charge of +1, by 0.07 and 0.16 eV in PBEsol. Its other charges were started only there, and on another site its levels may differ.", "F₂ is taken as no richer than at 1000 K and 1 bar, and all else is at 0 K.", "Only the nearest neighbours are listed, so longer bonds may be left out."], "caution": "Some of these results are doubtful; see the notes after them.", "structure": {"cell": {"a": 8.185, "b": 16.42, "c": 4.165}, "sites": [["La", "8d", 0.1301, 0.1116, 0.2161], ["S", "4c", 0.0995, 0.25, 0.6591], ["S", "4c", 0.3939, 0.25, 0.1432], ["S", "8d", 0.1255, 0.5672, 0.2378]], "relaxed_in": "r²SCAN", "starting_structure": "a calculated one from the Materials Project"}, "values": {"host_band_gap_eV": 1.3, "stable_charges": [1, -1], "transition_levels": [{"charges": "+1/-1", "above_valence_band_eV": 0.9, "below_conduction_band_eV": 0.4}], "formation_energy_with_fermi_level_at_valence_band_top_eV": {"+1": 0.57, "0": 1.61, "-1": 2.37}, "formation_energy_with_fermi_level_in_mid_gap_eV": 1.22, "growth_for_these_energies": {"favours_the_defect": "most", "chemical_potentials_from_elements_at_0_K_eV": {"F": -3.92, "S": 0.0}, "in_equilibrium_with": ["solid LaSF from the Materials Project"]}, "capture_of_a_carrier": {"charge_before": -1, "captures": "hole", "zero_phonon_line_eV": 0.76, "relaxation_energy_eV": 0.49, "mean_phonon_energy_meV": 19, "huang_rhys_factor": 25.1, "classical_barrier_to_nonradiative_capture_eV": 0.04, "emission_peak_if_radiative_eV": null, "emission_width_at_300_K_eV": null}}, "ground_state": {"method": "r²SCAN", "program": "our DFT code", "energy_above_hull_meV_per_atom": 0, "magnetic_order": "none"}, "notes_on_the_results": {"notes": ["Aligned by the mean electrostatic potential, HSE06's valence-band top lies 0.34 eV below r²SCAN's, and its conduction-band bottom 0.03 eV above r²SCAN's, whose gap is 0.93 eV with the supercell's settings. Unless it is said below, a deep level stays put while those edges move, so its depth changes by that edge's shift.", "The level (+1/−1) takes more than one electron at once (negative U), and there the charge 0 lies 0.14 eV higher.", "At a charge of +1, it has 2 La at 2.41 Å and 2 S at 2.79 to 2.82 Å, where S had 1 S at 2.10 Å, and lies 0.7 Å off the site, and one S atom has moved 1.0 Å away from the defect's site. At a charge of −1, it has 2 La at 2.38 Å and 2 S at 2.49 to 2.79 Å, where S had 1 S at 2.10 Å, and lies 1.0 Å off the site.", "At a charge of −1 the defect can capture a hole from the valence-band top, which frees 0.76 eV. The atoms then move, by 3.7 amu^½ Å in mass-weighted distance, and give 0.49 eV to phonons, so the emission peaks at 0.27 eV. Of that relaxation, 0.10 eV is the correction for the cell's size, mostly for the ions' polarisation beyond it. The motion and its forces are only those within the cell. By the forces that set off that motion, the phonons' mean energy is 19 meV, and so the Huang–Rhys factor is 25. That makes the band 0.23 eV wide at half its height in the cold, and 0.38 eV at 300 K. The two states' parabolas cross 0.04 eV up, which is the classical barrier to capture without light. Any error in HSE06's gap passes into these energies. This capture is at the level (0/−1), 0.76 eV above the valence-band top and 0.55 eV below the conduction-band bottom. That isn't among the levels above, since the state at a charge of 0 misses being stable by 0.14 eV where it comes nearest. In that state, with one unpaired electron and 75% of the atoms' spin on two S, it has 2 La at 2.40 Å and 2 S at 2.60 to 2.81 Å, where S had 1 S at 2.10 Å, and lies 0.8 Å off the site. Stiff modes rule the phonons' mean energy, so the Huang–Rhys factor is a lower bound. By these energies so much of what the capture frees goes to phonons that it would hardly give light, so its peak and width are only for information. In our tests in GaN, this method's emission peaks were 0.15 to 0.9 eV too low.", "Much of the conduction-band bottom lies on La, whose 4f levels r²SCAN misplaces, so the defect's levels are less sure than usual.", "The remaining notes are on the crystal's structure and ground state.", "The crystal's relaxation began in space group Pna2_1 with 24 atoms in the primitive cell, and ended within 0.03 Å of the higher symmetry of space group Pnma.", "At its size, the gap in r²SCAN is typically 20 to 40% too narrow, by our tests, and can be under half the real one."], "on_the_method": {"known_error": "Twenty donors' levels were 0.15 eV from measured ones on average, but the seven deeper than 0.1 eV were 0.4 off and the worst 1.4; formation energies were 0.5 eV off for Schottky and Frenkel pairs, nearly all in halides, and a like calculation of neutral oxygen vacancies was 0.8 eV off."}}, "run_times": {"this_property": ["Our DFT code, r²SCAN single point (24 atoms, 16 k-points): 20 s on 4 vCPUs (AMD EPYC).", "Our DFT code, HSE06 single point with band energies (24 atoms, 30 k-points, bands at 1 k-point): 3.4 min on 32 vCPUs (AMD EPYC).", "Our DFT code, r²SCAN single point with band energies (24 atoms, 32 k-points, bands at 4 k-points): 36 s on 4 vCPUs (AMD EPYC).", "Our DFT code, r²SCAN DFPT Γ-point phonons, permittivity and Born charges with their ground state (24 atoms, 40 k-points, further k-points of its own for the field's response): 2.6 min on 16 vCPUs (AMD EPYC).", "pydefect, finite-size charge corrections, 12 runs: 2 to 3 s each on 4 vCPUs (AMD EPYC), summing to 32 s.", "Its runs, timed or not, include those on the perfect crystal, and any on an element, but not those behind its hull of competing phases."]}}